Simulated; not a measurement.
{"formula": "C30H14F10", "space_group": "P-1", "property": "refractive index and optical absorption", "method": {"name": "r²SCAN+rVV10 by independent particles, moved to HSE06's gap, without excitons, local fields, phonons or spin–orbit coupling", "program": "dft", "known_error": "In our tests on three crystals of molecules or rare-gas atoms the refractive index was 6 to 9% too high, partly because their relaxed cells are denser than the measured ones."}, "notes": ["Local fields, which are strong in a molecule or a molecular ion, would lower the index most along its bonds, and can halve the birefringence.", "The onsets rest on HSE06's gap, which is too narrow in such crystals, and leave out excitons, which lower a real edge and so take back much of that error, or reverse it. In our two tests, that gap lay 0.3 and 0.4 eV above the measured edge of absorption.", "Coordinates of k are in the reciprocal axes of the conventional cell."], "caution": "The crystal's structure or ground state is in some doubt; see the notes after the results.", "structure": {"cell": {"a": 5.953, "b": 7.264, "c": 12.818, "alpha": 79.56, "beta": 83.49, "gamma": 86.35}, "sites": [["C", "2i", 0.0087, 0.0162, 0.1897], ["C", "2i", 0.033, 0.2061, 0.5226], ["C", "2i", 0.0459, 0.5189, 0.7461], ["C", "2i", 0.0536, 0.6777, 0.5591], ["C", "2i", 0.0657, 0.0389, 0.704], ["C", "2i", 0.0671, 0.8499, 0.3691], ["C", "2i", 0.0607, 0.5288, 0.1515], ["C", "2i", 0.0671, 0.3719, 0.3357], ["C", "2i", 0.2258, 0.9645, 0.1514], ["C", "2i", 0.2862, 0.8014, 0.327], ["C", "2i", 0.2863, 0.4692, 0.1257], ["C", "2i", 0.2944, 0.3154, 0.3101], ["C", "2i", 0.365, 0.8565, 0.2208], ["C", "2i", 0.3926, 0.523, 0.0181], ["C", "2i", 0.3999, 0.3613, 0.2083], ["H", "2i", 0.0305, 0.3853, 0.9099], ["H", "2i", 0.2029, 0.1464, 0.5088], ["H", "2i", 0.2197, 0.4708, 0.7281], ["H", "2i", 0.2231, 0.6151, 0.549], ["H", "2i", 0.2852, 0.6087, 0.9637], ["H", "2i", 0.3905, 0.2342, 0.3709], ["H", "2i", 0.426, 0.6867, 0.8078], ["F", "2i", 0.1261, 0.881, 0.8768], ["F", "2i", 0.2765, 0.9825, 0.6711], ["F", "2i", 0.2977, 0.0183, 0.0494], ["F", "2i", 0.4289, 0.6971, 0.3899], ["F", "2i", 0.4261, 0.1948, 0.8158]], "relaxed_in": "r²SCAN+rVV10", "starting_structure": "a measured one from the Crystallography Open Database"}, "values": {"refractive_index_at_long_wavelengths": 2.07, "electronic_permittivity": 4.6, "refractive_index_at_589_nm": 3.22, "refractive_index_at_589_nm_by_polarisation": {"at 31° from b": 1.53, "at 34° from a": 2.0, "at 33° from c": 6.1}, "birefringence_at_long_wavelengths": 1.326, "birefringence_at_589_nm": 4.57, "abbe_number": null, "onset_of_direct_absorption_at_1_per_μm_eV": 2.03, "onset_above_band_gap_eV": 0.17, "onset_of_direct_absorption_at_10_per_μm_eV": 2.06, "direct_absorption_at_589_nm_per_μm": 15, "efficiency_of_an_ideal_solar_cell_0.5_μm_thick_by_direct_absorption_percent": 20.0}, "ground_state": {"method": "r²SCAN+rVV10", "program": "dft", "energy_above_hull_meV_per_atom": 321, "magnetic_order": "none"}, "notes_on_the_results": {"notes": ["Every transition is moved up by 0.51 eV, which makes the least direct gap 2.03 eV, as in HSE06. The band gap in HSE06 is 1.86 eV, and without phonons nothing is absorbed between the two.", "The transition across r²SCAN+rVV10's least direct gap, at the zone-boundary point k = (0.5, 0, 0.5), is allowed: its Kane energy 2|p|²/m is 2.86 eV, as a mean over polarisations.", "Some polarisation reaches 1 per μm at 2.03 eV, and at 3.80 eV all of them do, a spread of 1.77 eV. The first polarisation lies at 37° from c and the last at 32° from b, 78° apart.", "Up to 9 eV, the mean ε₂, smoothed by 0.1 eV, has peaks of 9.9 at 2.2 eV, 2.8 at 3.9 eV and 4.7 at 5.8 eV.", "Light of 589 nm lies above the direct gap, so the index there is the real part of a complex one, which we haven't tested and which can change fast with the wavelength. The mean index doesn't rise from 656 nm to 486, where it is 2.62 and 1.94, so it has no Abbe number.", "The mean indices, the absorption, its onsets and the efficiency are from n and k averaged over the three principal polarisations, whose permittivities are the eigenvalues of the complex tensor. The electronic permittivity is the mean of those eigenvalues in the static limit, and so needn't be the mean index squared. At 589 nm the three polarisations have indices of 1.55, 2.00 and 6.10, and coefficients 4πk/λ of 0.52, 0.12 and 45 per μm. The principal polarisations aren't all linear here, so their indices differ from those of linear ones, which give the birefringence. The onsets that are given for single polarisations are for linear ones, which needn't be these. Where the polarisations differ much, a real film or powder can be far from their mean, depending on its grains' size and orientation.", "Sunlight (AM1.5G) offers 17.9 mA/cm² above the band gap of 1.86 eV, of which a film 500 nm thick on a mirror, with no reflection at its front, absorbs 13.9 by direct transitions. With only the radiative loss of a perfect absorber with that gap, a film's efficiency would be 20.0%.", "The remaining notes are on the crystal's structure and ground state.", "Its volume ends 5% smaller than in the measured structure from which it began. The calculation leaves out thermal and zero-point expansion.", "In our tests on crystals of molecules, so narrow a gap in r²SCAN+rVV10 was typically 25 to 40% narrower than HSE06's, which may itself be too narrow."]}, "run_times": {"this_property": ["HSE06 single point with band energies (54 atoms, 30 k-points, bands at 6 k-points): 33 s on 32 vCPUs (Intel Xeon).", "r²SCAN+rVV10 single point with independent-particle optics (54 atoms, 36 k-points, 18-point k-mesh for the optics, 233 bands, k·p interpolation between the k-points): 19 s on 16 vCPUs (AMD EPYC).", "r²SCAN+rVV10 single point with independent-particle optics (54 atoms, 36 k-points, 1 k-point for the optics, 70 empty bands): 27 s on 16 vCPUs (Intel Xeon).", "Together these used 30 vCPU-minutes."]}}